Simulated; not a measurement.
{"formula": "Ag2Ga2SeS3", "space_group": "C2", "property": "Pockels effect", "method": {"name": "r²SCAN perturbation theory for χ⁽²⁾, the Raman tensors, the Born charges and the vibrations at Γ, in a clamped cell at 0 K and at low optical frequency", "program": "The DFT code, with our own scripts for combining those by Veithen, Gonze and Ghosez's formula", "known_error": "In our tests on three crystals whose gaps in r²SCAN are under 1.5 eV, CdSe's r was 0.9 times the measured one, GaAs's 1.4 times, and CuCl's had the wrong sign."}, "notes": ["r is in Voigt's notation, with x along a, y along b and z normal to both. Symmetry gives the entries that aren't listed, and all change sign in the inverted crystal.", "Each largest value is over all polarisations of the light and directions of the field. The field's sense, which isn't given, is the one that makes r positive, and its parts' signs follow that.", "A field E changes the refractive index n by −n³rE/2.", "The electrons' and the ions' parts are given for the six largest entries only.", "The remaining notes are on the crystal's structure and ground state.", "r²SCAN puts Cu's and Ag's filled d levels too high, so such a compound's gap is typically 0.6 to 1.1 eV too narrow, and can close."], "caution": "Some of these results are doubtful; see the notes after them.", "structure": {"cell": {"a": 11.988, "b": 5.764, "c": 5.876, "beta": 118.56}, "sites": [["Ag", "4c", 0.1349, 0, 0.871], ["Ga", "4c", 0.1261, 0.4826, 0.3805], ["Se", "2a", 0, 0.7102, 0], ["S", "2b", 0, 0.2735, 0.5], ["S", "4c", 0.2489, 0.2325, 0.2919]], "relaxed_in": "r²SCAN", "starting_structure": "a calculated one from the Materials Project"}, "values": {"largest_r_pm_per_V": 3.97, "largest_n3r_pm_per_V": 68.0, "largest_n3r_over_the_permittivity_along_the_field_pm_per_V": 7.14, "of_the_largest_r": {"light_polarised": "at θ = 38° from z and φ = 64° from x", "field": "at θ = 44° from z and φ = 66° from x", "electrons_part_pm_per_V": 2.53, "ions_part_pm_per_V": 1.44, "clamped_permittivity_along_the_field": 9.52, "vibrations_that_give_most": [{"frequency_cm-1": 211, "part_pm_per_V": 0.81, "kinetic_energy": "78% on S and 12% on Ga"}, {"frequency_cm-1": 296, "part_pm_per_V": 0.6, "kinetic_energy": "77% on S and 21% on Ga"}, {"frequency_cm-1": 229, "part_pm_per_V": -0.34, "kinetic_energy": "46% on Ga, 38% on Se and 16% on S"}]}, "r_pm_per_V": {"r32": -2.83, "r43": -2.59, "r12": 2.38, "r52": -2.04, "r61": 2.04, "r41": -1.98, "r63": -1.95, "r22": -0.29}, "electrons_parts_pm_per_V": {"r32": -1.63, "r43": -1.66, "r12": 1.14, "r52": -1.27, "r61": 1.11, "r41": -1.21}, "ions_parts_pm_per_V": {"r32": -1.19, "r43": -0.93, "r12": 1.24, "r52": -0.78, "r61": 0.92, "r41": -0.77}, "refractive_indices_for_light_polarised": {"at θ = 82° from z and φ = 0° from x": 2.523, "along b": 2.569, "at θ = 8° from z and φ = 180° from x": 2.597}}, "ground_state": {"method": "r²SCAN", "program": "dft", "energy_above_hull_meV_per_atom": 3, "magnetic_order": "none"}, "notes_on_the_results": {"notes": ["The electrons' response keeps r²SCAN's own gap, which is about 1.4 eV on its k-mesh, though a mesh can miss the band edges. The cell is clamped, as above its acoustic resonances, so the part that a piezoelectric strain adds is left out.", "The product n³r is largest for about the same light and field as r.", "The ratio of n³r to the clamped permittivity along the field is largest for about the same light and field as r.", "The k-points, the basis and the real-space grids leave an error of up to about 20% of the largest entry of χ⁽²⁾ or of the Raman tensors. That is the program's own bound, whose part from the k-points was 2 to 25 times the true error in our tests."]}, "run_times": {"this_property": ["r²SCAN DFPT Raman tensors and χ⁽²⁾ with their ground state, 2 runs (8 atoms, 6×6×6 k-mesh for the field's response in a reduced basis): 12 min (4×4×4 k-mesh) and 17 min (6×6×6 k-mesh) on 16 vCPUs.", "r²SCAN DFPT Γ-point phonons, permittivity and Born charges with their ground state (8 atoms, 128 k-points, 480-point k-mesh for the field's response in a reduced basis): 7.3 min on 16 vCPUs (AMD EPYC).", "Together these used 9.8 vCPU-hours."]}}